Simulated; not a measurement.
{"formula": "Ru5AlSi4", "space_group": "P4/mmm", "property": "orbital make-up of the electronic states", "method": {"name": "r²SCAN, with Löwdin's projections of the states", "program": "our DFT code", "known_error": "In our tests on 61 crystals, our DFT code and VASP agreed within 0.05 eV on a centre and 1 point on a share nine times in ten, but another choice of orbitals often changes a share by 10 to 60% of itself, and typically moves a centre by 0.1 eV, or by 0.3 for an early metal's d and 0.7 for a metal's p."}, "notes": ["Our DFT code projects the states on free atoms' orbitals, made orthogonal by Löwdin's method, and our own script averages over energy, so counts and shares are approximate.", "A shell's centre is the mean energy of the middle 80% of its filled states, over all its element's atoms, and its marks are the means around their 10% and 90% points. Its count includes its share of the bonds, so a formally empty shell has one too.", "Energies are from the Fermi level, and states are counted down to −12 eV, or −17 for Al 3p and Si 3p. A shell may have gaps between its marks, so its centre is a mean and needn't be a level. Weight in a distant band can pull a mark far out, and the centre too.", "Densities of states are of both spins, and are converged to about 5%, except beside narrow peaks and in dips. Those at the Fermi level are averaged over about 0.1 eV, so beside a steep edge they take in its tail.", "The rest of the states lies in shells that aren't named, such as most elements' outer s, or in no orbital, as between the atoms. Most metals' empty p shells aren't projected on, so their neighbours' counts and shares take in part of that weight."], "structure": {"cell": {"a": 2.921, "c": 14.647}, "sites": [["Ru", "1a", 0, 0, 0], ["Ru", "2g", 0, 0, 0.1971], ["Ru", "2g", 0, 0, 0.3928], ["Al", "1d", 0.5, 0.5, 0.5], ["Si", "2h", 0.5, 0.5, 0.1003], ["Si", "2h", 0.5, 0.5, 0.3022]], "relaxed_in": "r²SCAN", "starting_structure": "a calculated one from the Open Quantum Materials Database"}, "values": {"filled_shells": {"Ru 4d": {"electrons_per_atom": 7.6, "centre_eV": -3.13, "lower_mark_eV": -6.7, "upper_mark_eV": -1.1}, "Al 3p": {"electrons_per_atom": 2.0, "centre_eV": -4.42, "lower_mark_eV": -8.4, "upper_mark_eV": -1.4}, "Si 3p": {"electrons_per_atom": 2.5, "centre_eV": -5.22, "lower_mark_eV": -8.9, "upper_mark_eV": -1.8}}, "states_at_the_fermi_level_per_eV_per_atom": 0.17, "mean_states_per_eV_per_atom_in_ranges_from_the_fermi_level": {"−1.5 to 0 eV": 0.55, "−0.3 to 0 eV": 0.16, "0 to 0.3 eV": 0.16, "0 to 1.5 eV": 0.27}, "shares_at_the_fermi_level_percent": {"Ru 4d": 55, "Si 3p": 17, "Al 3p": 6, "the rest": 23}, "states_at_the_fermi_level_per_eV_per_atom_of_its_element": {"Ru 4d": 0.18, "Al 3p": 0.093, "Si 3p": 0.071}}, "ground_state": {"method": "r²SCAN", "program": "our DFT code", "energy_above_hull_meV_per_atom": 4, "magnetic_order": "none"}, "notes_on_the_results": {"notes": ["Within 1.5 eV of the Fermi level the density of states, per eV and atom and averaged over about 0.1 eV, is highest (1.08) at the lower end of that range. Within 1.5 eV of the Fermi level it is lowest (0.096) at +0.70 eV."]}, "run_times": {"this_property": ["Our DFT code, r²SCAN single point with density of states (10 atoms, 432 k-points, 2,420-point k-mesh for the density of states): 17 s on 16 vCPUs (AMD EPYC)."]}}